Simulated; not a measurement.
{"material": "amorphous B₀.₆Sm₀.₄O₁.₅ on monolayer WSe₂", "family": "amorphous insulators on monolayer channels", "design": {"channel": "WSe2", "host": "B", "guest": "Sm", "share": 0.4, "nitrogen": 0}, "what": "one cell of amorphous B₀.₆Sm₀.₄O₁.₅", "formula": "Sm18B28O69", "method": "Quenched from the melt with the learned potential PET-MAD, which also gave the vibrations, and relaxed with its cell in r²SCAN (our DFT code). The gap with vibrations is from one snapshot, so its difference from the gap at rest is noisy. A gap is at Γ. It passes over one filled level for every 20 anions, and up to as many empty ones that are spread over fewer than ten atoms. The optical permittivity is from r²SCAN in VASP.", "check_against_measurements": {"summary": "This method failed its check, against 20 barriers for holes by photoemission on MoS₂ and WS₂ of one or more layers. A change of insulator was 1.31 eV off (root mean square), where 0.5 was allowed and predicting no change gives 1.28. The values were 1.0 eV off, and the worst, one each of TiO₂ and ZnO, 2.5 eV. Three changes of channel on silica were 0.95 eV off, against 0.57. Six conduction edges by internal photoemission were from 0.4 eV too low to 1.4 eV too high. These figures are from before hydrogen was tethered to the anions in the melt. The channel's gap, which the barrier for electrons subtracts, is unchecked, as are the density, the permittivity and the bonds.", "properties": {}}, "known_limit": "Where our DFT code holds a lanthanide's 4f shell in the core, it uses pslibrary's PAW files with an added f projector. That projector was set by agreement with VASP, so a repeat in VASP isn't wholly independent.", "caveats": ["The learned potential treated Sm as Y. DFT has Sm with its 4f shell in the core, so the edges leave out any 4f levels.", "By our own rule, a cell is partly crystallised if its cations' strongest Bragg peak is over half a perfect crystal's. Glassy ones have 0.15 to 0.4 of it, and some lie between.", "The hybrid's gaps of these glasses can miss those of real films by about 2 eV either way. Silica's is 9.9 eV against a measured 8.9 (Afanas'ev and Stesmans, 2000)."], "quench_ps": 14.1, "partly_crystallised": false, "density_g_cm3": 4.728, "optical_permittivity_zz": 2.965, "gap_ev": {"r2scan": 4.777, "hse06": 5.917, "dielectric_dependent_pbe0": 7.516, "dielectric_dependent_pbe0_with_vibrations": 7.205}, "cations": {"B": {"anions_around": 3.036, "median_bond_angstrom": 1.372}, "Sm": {"anions_around": 7.5, "median_bond_angstrom": 2.412}}, "largest_force_left_ev_angstrom": 0.118, "structure_from_learned_potential": {"lattice_angstrom": [[11.453, 0.0, 0.0], [0.0, 11.453, 0.0], [0.0, 0.0, 11.453]], "sites_fractional": [["B", 0.0103, 0.8999, 0.9743], ["O", 0.7433, 0.1134, 0.933], ["O", 0.4528, 0.4381, 0.7757], ["O", 0.1745, 0.14, 0.1051], ["O", 0.1969, 0.5773, 0.383], ["O", 0.9399, 0.9242, 0.3305], ["B", 0.1243, 0.5725, 0.4747], ["B", 0.7475, 0.7378, 0.1415], ["O", 0.7863, 0.9991, 0.7202], ["Sm", 0.6272, 0.6114, 0.5407], ["O", 0.894, 0.3473, 0.4257], ["O", 0.1397, 0.3882, 0.8606], ["Sm", 0.4998, 0.8842, 0.1966], ["Sm", 0.5053, 0.466, 0.9827], ["Sm", 0.8089, 0.3944, 0.6427], ["O", 0.939, 0.8618, 0.6886], ["O", 0.0876, 0.9681, 0.0439], ["Sm", 0.7182, 0.9161, 0.9179], ["O", 0.9447, 0.5059, 0.0876], ["O", 0.31, 0.0417, 0.5983], ["B", 0.4005, 0.1555, 0.812], ["B", 0.4201, 0.7254, 0.9752], ["O", 0.396, 0.7913, 0.0588], ["O", 0.2745, 0.6915, 0.703], ["B", 0.0235, 0.4293, 0.1373], ["B", 0.0837, 0.7126, 0.0392], ["O", 0.3045, 0.4796, 0.9927], ["O", 0.7368, 0.7374, 0.85], ["O", 0.7735, 0.4971, 0.4814], ["O", 0.9455, 0.379, 0.7836], ["O", 0.5047, 0.1574, 0.7529], ["O", 0.1659, 0.6282, 0.0022], ["O", 0.6288, 0.337, 0.2437], ["O", 0.0923, 0.4589, 0.5177], ["B", 0.5375, 0.1521, 0.6377], ["Sm", 0.0823, 0.7425, 0.7003], ["O", 0.5344, 0.9318, 0.8846], ["O", 0.3835, 0.0768, 0.9022], ["O", 0.5625, 0.5224, 0.1634], ["B", 0.5731, 0.4341, 0.7621], ["B", 0.8353, 0.5409, 0.1186], ["O", 0.7674, 0.4631, 0.1811], ["Sm", 0.1212, 0.0082, 0.257], ["O", 0.6556, 0.8853, 0.3277], ["O", 0.4513, 0.2913, 0.0133], ["O", 0.0677, 0.5558, 0.7688], ["B", 0.8699, 0.4699, 0.4153], ["B", 0.909, 0.9721, 0.7048], ["O", 0.1049, 0.135, 0.9099], ["O", 0.6124, 0.4249, 0.6467], ["B", 0.3738, 0.7326, 0.6468], ["B", 0.1209, 0.0828, 0.0164], ["B", 0.1991, 0.5182, 0.0336], ["Sm", 0.3627, 0.1045, 0.4207], ["O", 0.1883, 0.9138, 0.697], ["B", 0.3374, 0.3149, 0.2947], ["O", 0.934, 0.5467, 0.3543], ["O", 0.9803, 0.0684, 0.7118], ["Sm", 0.0017, 0.7248, 0.3326], ["B", 0.7289, 0.7902, 0.3541], ["B", 0.6634, 0.0066, 0.3389], ["O", 0.3301, 0.9549, 0.2874], ["B", 0.6443, 0.4461, 0.2004], ["O", 0.4781, 0.2039, 0.5495], ["O", 0.1735, 0.1193, 0.3926], ["O", 0.7699, 0.0588, 0.3602], ["O", 0.1744, 0.8295, 0.327], ["O", 0.3311, 0.4043, 0.2202], ["O", 0.0466, 0.7252, 0.1474], ["O", 0.7792, 0.5941, 0.6908], ["O", 0.367, 0.8452, 0.5997], ["O", 0.0717, 0.6699, 0.5203], ["O", 0.6758, 0.8191, 0.0953], ["O", 0.7168, 0.136, 0.1397], ["O", 0.4906, 0.021, 0.0673], ["O", 0.6387, 0.0933, 0.6132], ["B", 0.0472, 0.4427, 0.8063], ["O", 0.9534, 0.1274, 0.3042], ["Sm", 0.0829, 0.2854, 0.3928], ["Sm", 0.2764, 0.5298, 0.7997], ["Sm", 0.1658, 0.1157, 0.7074], ["O", 0.2578, 0.4327, 0.6367], ["O", 0.6465, 0.4391, 0.8535], ["Sm", 0.8247, 0.2683, 0.2429], ["Sm", 0.3722, 0.5627, 0.3113], ["O", 0.1227, 0.2747, 0.5946], ["O", 0.4924, 0.5153, 0.4422], ["O", 0.1368, 0.4364, 0.0942], ["O", 0.7859, 0.7396, 0.2587], ["O", 0.9115, 0.9462, 0.9393], ["O", 0.4716, 0.67, 0.6327], ["O", 0.7922, 0.6447, 0.0795], ["O", 0.3079, 0.2258, 0.7917], ["B", 0.4721, 0.0052, 0.9486], ["B", 0.7736, 0.1598, 0.038], ["O", 0.0514, 0.7876, 0.947], ["O", 0.4414, 0.6458, 0.9022], ["Sm", 0.2582, 0.2782, 0.9857], ["O", 0.7866, 0.2096, 0.7002], ["B", 0.761, 0.6642, 0.7739], ["O", 0.3738, 0.2068, 0.2578], ["B", 0.2879, 0.9286, 0.6331], ["B", 0.8881, 0.0301, 0.3342], ["Sm", 0.429, 0.3877, 0.5671], ["B", 0.7377, 0.1035, 0.6792], ["O", 0.0043, 0.3478, 0.2179], ["O", 0.3771, 0.7568, 0.2994], ["O", 0.3062, 0.3224, 0.4129], ["O", 0.5603, 0.0592, 0.3153], ["B", 0.1592, 0.3879, 0.5906], ["Sm", 0.9116, 0.1901, 0.8569], ["O", 0.8673, 0.2357, 0.044], ["Sm", 0.5297, 0.1914, 0.1534], ["B", 0.291, 0.8401, 0.3098], ["O", 0.7322, 0.7466, 0.459]]}, "structure_after_r2scan": {"lattice_angstrom": [[11.099, -0.348, 0.52], [-0.348, 11.329, -0.526], [0.52, -0.526, 11.546]], "sites_fractional": [["B", 0.9851, 0.8794, 0.9622], ["O", 0.7663, 0.0762, 0.9103], ["O", 0.4604, 0.4277, 0.7749], ["O", 0.1451, 0.1184, 0.0974], ["O", 0.2147, 0.4971, 0.4441], ["O", 0.9318, 0.9406, 0.3518], ["B", 0.1253, 0.5349, 0.524], ["B", 0.7423, 0.7103, 0.113], ["O", 0.7876, 0.0185, 0.6147], ["Sm", 0.6233, 0.6474, 0.5411], ["O", 0.8809, 0.3677, 0.412], ["O", 0.1146, 0.3958, 0.9111], ["Sm", 0.4877, 0.8564, 0.198], ["Sm", 0.5287, 0.4846, 0.9767], ["Sm", 0.8292, 0.4467, 0.6646], ["O", 0.9015, 0.8461, 0.6304], ["O", 0.9899, 0.9819, 0.035], ["Sm", 0.6988, 0.882, 0.906], ["O", 0.9595, 0.5456, 0.1246], ["O", 0.3302, 0.0039, 0.5755], ["B", 0.4101, 0.1393, 0.8338], ["B", 0.4385, 0.7512, 0.9443], ["O", 0.394, 0.7698, 0.0551], ["O", 0.2614, 0.7047, 0.7503], ["B", 0.0282, 0.4956, 0.2094], ["B", 0.1312, 0.7613, 0.0481], ["O", 0.3101, 0.5026, 0.0443], ["O", 0.7008, 0.7923, 0.7194], ["O", 0.8257, 0.5604, 0.4894], ["O", 0.922, 0.4106, 0.8297], ["O", 0.5114, 0.138, 0.7567], ["O", 0.182, 0.6518, 0.0165], ["O", 0.6241, 0.3197, 0.2241], ["O", 0.0576, 0.4335, 0.5758], ["B", 0.5274, 0.1706, 0.643], ["Sm", 0.0586, 0.7383, 0.7471], ["O", 0.4641, 0.8555, 0.8784], ["O", 0.4076, 0.0612, 0.9226], ["O", 0.5578, 0.5071, 0.1749], ["B", 0.5795, 0.4478, 0.7412], ["B", 0.84, 0.5407, 0.1254], ["O", 0.7685, 0.4683, 0.1983], ["Sm", 0.1273, 0.9992, 0.2609], ["O", 0.6637, 0.8865, 0.3071], ["O", 0.45, 0.3046, 0.0109], ["O", 0.0753, 0.5614, 0.8139], ["B", 0.8881, 0.4877, 0.4084], ["B", 0.89, 0.9744, 0.6482], ["O", 0.0864, 0.1213, 0.905], ["O", 0.6199, 0.4642, 0.6247], ["B", 0.353, 0.7096, 0.6644], ["B", 0.0759, 0.0754, 0.0108], ["B", 0.214, 0.5702, 0.0877], ["Sm", 0.3826, 0.1094, 0.4191], ["O", 0.182, 0.8947, 0.6787], ["B", 0.337, 0.2718, 0.274], ["O", 0.9759, 0.5455, 0.3328], ["O", 0.9767, 0.039, 0.6994], ["Sm", 0.97, 0.7405, 0.431], ["B", 0.7425, 0.7994, 0.3217], ["B", 0.6637, 0.0103, 0.3222], ["O", 0.3194, 0.9337, 0.3038], ["B", 0.6416, 0.4354, 0.203], ["O", 0.4449, 0.2217, 0.5875], ["O", 0.1844, 0.1462, 0.4081], ["O", 0.766, 0.0767, 0.3498], ["O", 0.1543, 0.8215, 0.3845], ["O", 0.2604, 0.34, 0.2278], ["O", 0.129, 0.8226, 0.1493], ["O", 0.8597, 0.6575, 0.7018], ["O", 0.369, 0.8046, 0.5959], ["O", 0.0843, 0.6429, 0.5532], ["O", 0.6648, 0.7778, 0.0702], ["O", 0.7282, 0.101, 0.1194], ["O", 0.5292, 0.9736, 0.0384], ["O", 0.6353, 0.1424, 0.5825], ["B", 0.0338, 0.4577, 0.8579], ["O", 0.9646, 0.1398, 0.3044], ["Sm", 0.0918, 0.3095, 0.3742], ["Sm", 0.2826, 0.5375, 0.8309], ["Sm", 0.1815, 0.0996, 0.7017], ["O", 0.2393, 0.4125, 0.664], ["O", 0.6673, 0.4515, 0.8169], ["Sm", 0.831, 0.2643, 0.2277], ["Sm", 0.3627, 0.5307, 0.2939], ["O", 0.0788, 0.2619, 0.6729], ["O", 0.5057, 0.5483, 0.4227], ["O", 0.1549, 0.5494, 0.1938], ["O", 0.7883, 0.7348, 0.2218], ["O", 0.8984, 0.8471, 0.8903], ["O", 0.4298, 0.6202, 0.6453], ["O", 0.7796, 0.606, 0.054], ["O", 0.3103, 0.1973, 0.8288], ["B", 0.4604, 0.9623, 0.9459], ["B", 0.7876, 0.1326, 0.0184], ["O", 0.0798, 0.8023, 0.9519], ["O", 0.4666, 0.6455, 0.8908], ["Sm", 0.2332, 0.2894, 0.0188], ["O", 0.8044, 0.2312, 0.6747], ["B", 0.8151, 0.7619, 0.6872], ["O", 0.3655, 0.1623, 0.2223], ["B", 0.2922, 0.897, 0.6152], ["B", 0.8884, 0.0466, 0.3396], ["Sm", 0.421, 0.4191, 0.5563], ["B", 0.7459, 0.1336, 0.6267], ["O", 0.022, 0.3694, 0.2036], ["O", 0.3468, 0.7312, 0.3079], ["O", 0.3845, 0.3153, 0.3762], ["O", 0.5583, 0.0528, 0.3016], ["B", 0.1278, 0.367, 0.6429], ["Sm", 0.9248, 0.2114, 0.8282], ["O", 0.8628, 0.2341, 0.0247], ["Sm", 0.5337, 0.1738, 0.1056], ["B", 0.2694, 0.8218, 0.3357], ["O", 0.7559, 0.7664, 0.4265]]}, "run_times": ["r²SCAN and HSE06 on the channel in our DFT code, 2 runs (3 to 12 atoms): 24 to 45 s each on 16 vCPUs (AMD EPYC, Intel Xeon).", "melt, quench and vibrations of the glass with PET-MAD, 6 runs (115 atoms): 2,542 to 2,805 s each on 4 vCPUs (AMD EPYC).", "r²SCAN relaxation of the glass in our DFT code, 6 runs (115 atoms): 253 to 701 s each on 16 vCPUs (AMD EPYC, Intel Xeon).", "levels of the glass in our DFT code, once with HSE06 and twice with dielectric-dependent PBE0, 6 runs (115 atoms): 222 to 507 s each on 16 vCPUs (AMD EPYC, Intel Xeon).", "melt and quench of the film with PET-MAD, 16 runs (147 atoms): 1,626 to 2,981 s each on 4 vCPUs (AMD EPYC).", "relaxation of the sheet on the film with PET-MAD and D3, 16 runs (183 atoms): 457 to 768 s each on 4 vCPUs (AMD EPYC).", "r²SCAN+rVV10 relaxation of the stack in our DFT code, 16 runs (183 atoms): 88 to 187 s each on 16 vCPUs (AMD EPYC, Intel Xeon)."]}